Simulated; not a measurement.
{"formula": "Ag3VSeS3", "space_group": "R3m", "property": "phonon spectrum", "method": {"name": "harmonic phonons by finite displacements in r²SCAN+rVV10", "program": "The DFT code for the forces and phonopy 4.13 for the interpolation, with our own scripts for the force constants and sums", "known_error": "In our tests of r²SCAN on insulators without moments, the highest optical frequency at Γ, without any longitudinal shift, was typically 1.3% from the measured one (91 crystals) and the entropy at 298 K 1.2% (62), with nine in ten within about 6 and 4%, but one soft polar mode was 30% too low."}, "notes": ["The force constants are from frozen waves at 4 distinct wavevectors, on a superlattice that is at least 11 Å across.", "The LO–TO splitting is from Born charges and ε∞ found by perturbation theory with r²SCAN.", "The optical frequencies at Γ are without the shift of the longitudinal modes.", "The sums over the modes are given whether or not the crystal survives to each temperature, and leave out anharmonicity and thermal expansion.", "An instability between the calculated wavevectors could be missed, as could a weak one to a uniform strain.", "The Debye temperature is that of a Debye spectrum with the same mean frequency, and can lie far from the usual one, which rests on the sound waves.", "The dispersion's lines are in the reciprocal axes of the conventional cell, and run from Γ up to the wave that doubles the primitive cell. A point with * is interpolated, which is least sure for the lowest branches, and can make a real mode imaginary. At ζ = 0 the longitudinal modes have their shift for that direction.", "Wavevectors q are in the reciprocal axes of the conventional cell.", "The remaining notes are on the crystal's structure and ground state.", "r²SCAN+rVV10 puts Cu's and Ag's filled d levels too high, so such a compound's gap is typically 0.6 to 1.1 eV too narrow, and can close."], "values": {"has_imaginary_modes": false, "highest_frequency_cm-1": 410, "optical_frequencies_at_gamma_cm-1": [32, 32, 36, 101, 107, 107, 131, 140, 140, 185, 185, 246, 252, 269, 269, 299, 299, 310, 375, 396, 396], "highest_longitudinal_frequency_at_gamma_cm-1": 407, "frequencies_at_zone_boundary_cm-1": {"q = (0, 1/2, 1)": [14, 34, 38, 39, 61, 66, 81, 105, 112, 135, 146, 150, 181, 186, 240, 259, 266, 269, 298, 300, 312, 379, 403, 405], "q = (1/2, 0, 1/2)": [14, 16, 36, 39, 39, 64, 98, 104, 107, 132, 141, 146, 182, 186, 243, 255, 266, 271, 298, 300, 311, 377, 396, 402], "q = (0, 0, 3/2)": [18, 20, 20, 61, 68, 68, 80, 80, 124, 140, 153, 153, 183, 183, 238, 265, 267, 267, 299, 299, 313, 382, 410, 410]}, "dispersion_cm-1": {"(ζ, 0, 0)": {"ζ = 0": [0, 0, 0, 32, 32, 36, 101, 107, 107, 131, 140, 142, 185, 185, 246, 252, 269, 270, 299, 300, 310, 375, 396, 407], "ζ = 3/8*": [23, 26, 32, 37, 41, 48, 96, 105, 110, 133, 142, 146, 183, 185, 243, 255, 269, 270, 299, 299, 311, 377, 398, 405], "ζ = 3/4*": [26, 29, 31, 48, 48, 64, 88, 98, 116, 136, 146, 149, 182, 185, 241, 259, 266, 268, 298, 299, 312, 379, 403, 405], "ζ = 9/8*": [23, 29, 30, 48, 57, 58, 88, 95, 118, 137, 147, 149, 183, 184, 240, 260, 266, 267, 298, 299, 312, 380, 404, 405], "ζ = 3/2": [14, 34, 38, 39, 61, 66, 81, 105, 112, 135, 146, 150, 181, 186, 240, 259, 266, 269, 298, 300, 312, 379, 403, 405]}, "(ζ, ζ, 0)": {"ζ = 0": [0, 0, 0, 32, 32, 36, 101, 107, 107, 131, 140, 142, 185, 185, 246, 252, 269, 270, 299, 300, 310, 375, 396, 407], "ζ = 1/6*": [17, 24, 32, 36, 36, 40, 98, 106, 108, 132, 142, 144, 184, 185, 244, 254, 269, 270, 299, 299, 311, 377, 397, 405], "ζ = 1/4*": [23, 28, 34, 40, 43, 52, 94, 106, 109, 133, 143, 146, 183, 185, 243, 255, 268, 270, 299, 300, 311, 378, 399, 404], "ζ = 1/3*": [23, 28, 36, 41, 51, 60, 89, 105, 111, 134, 145, 148, 182, 185, 241, 257, 267, 270, 298, 300, 312, 378, 400, 404], "ζ = 1/2": [14, 34, 38, 39, 61, 66, 81, 105, 112, 135, 146, 150, 181, 186, 240, 259, 266, 269, 298, 300, 312, 379, 403, 405]}, "(0, 0, ζ)": {"ζ = 0": [0, 0, 0, 32, 32, 36, 102, 107, 107, 132, 140, 140, 185, 185, 246, 254, 269, 269, 299, 299, 310, 380, 396, 396], "ζ = 3/8*": [17, 17, 28, 35, 35, 35, 105, 105, 105, 133, 140, 140, 185, 185, 245, 254, 268, 268, 299, 299, 310, 379, 396, 396], "ζ = 3/4*": [28, 28, 31, 44, 44, 47, 98, 98, 113, 136, 144, 144, 184, 184, 243, 256, 267, 267, 299, 299, 311, 379, 400, 400], "ζ = 9/8*": [23, 25, 25, 58, 59, 59, 88, 88, 121, 139, 150, 150, 183, 183, 239, 262, 266, 266, 299, 299, 312, 380, 407, 407], "ζ = 3/2": [18, 20, 20, 61, 68, 68, 80, 80, 124, 140, 153, 153, 183, 183, 238, 265, 267, 267, 299, 299, 313, 382, 410, 410]}}, "density_of_states": {"bin_width_cm-1": 25, "percent_of_modes": [5, 15, 6, 5, 7, 12, 1, 8, 0, 4, 12, 8, 4, 0, 0, 6, 6]}, "mean_frequency_cm-1": 186, "mean_frequency_by_element_cm-1": {"Ag": 87, "V": 279, "Se": 152, "S": 265}, "debye_temperature_of_the_mean_frequency_K": 356, "widest_gap_cm-1": 62, "branch_groups": [{"branches": 6, "range_cm-1": [0, 68], "kinetic_energy_percent": {"Ag": 76, "S": 11, "Se": 10}}, {"branches": 3, "range_cm-1": [80, 124], "kinetic_energy_percent": {"Ag": 90}}, {"branches": 3, "range_cm-1": [131, 153], "kinetic_energy_percent": {"Ag": 29, "V": 27, "S": 25, "Se": 19}}, {"branches": 2, "range_cm-1": [181, 186], "kinetic_energy_percent": {"Se": 63, "Ag": 19, "S": 13}}, {"branches": 1, "range_cm-1": [238, 246], "kinetic_energy_percent": {"S": 89, "Ag": 11}}, {"branches": 3, "range_cm-1": [252, 271], "kinetic_energy_percent": {"S": 71, "Se": 12}}, {"branches": 2, "range_cm-1": [298, 300], "kinetic_energy_percent": {"S": 93}}, {"branches": 1, "range_cm-1": [310, 313], "kinetic_energy_percent": {"S": 72, "V": 21}}, {"branches": 1, "range_cm-1": [375, 382], "kinetic_energy_percent": {"S": 68, "V": 31}}, {"branches": 2, "range_cm-1": [396, 410], "kinetic_energy_percent": {"V": 54, "S": 45}}], "zero_point_energy_meV_per_atom": 34.5, "vibrational_free_energy_meV_per_atom": {"50 K": 33, "100 K": 27, "200 K": 4, "298 K": -29, "600 K": -172, "1000 K": -421}, "vibrational_entropy_J_per_K_mol_atoms": {"50 K": 7.5, "100 K": 15.5, "200 K": 27.9, "298 K": 36.6, "600 K": 53.2, "1000 K": 65.8}, "isochoric_heat_capacity_J_per_K_mol_atoms": {"50 K": 8.6, "100 K": 14.7, "200 K": 20.8, "298 K": 22.8, "600 K": 24.4, "1000 K": 24.7}, "isochoric_specific_heat_at_298_K_J_per_g_K": 0.332, "mean_on_site_force_constant_N_per_m": {"Ag": 74, "V": 280, "Se": 132, "S": 149}, "rms_displacement_along_one_axis_at_298_K_Å": {"Ag": 0.196, "V": 0.12, "Se": 0.16, "S": 0.155}, "rms_displacement_along_one_axis_at_0_K_Å": {"Ag": 0.055, "V": 0.044, "Se": 0.049, "S": 0.056}, "rms_displacement_by_axis_at_298_K_Å": {"Ag": {"c": 0.199, "perpendicular to c": 0.195}, "V": {"c": 0.122, "perpendicular to c": 0.119}, "Se": {"c": 0.139, "perpendicular to c": 0.17}, "S": {"c": 0.165, "perpendicular to c": 0.149}}}, "structure": {"cell": {"a": 8.577, "c": 9.94}, "sites": [["Ag", "9b", 0.1675, 0.8325, 0], ["V", "3a", 0, 0, 0.1646], ["Se", "3a", 0, 0, 0.4075], ["S", "9b", 0.1921, 0.8079, 0.7553]], "relaxed_in": "r²SCAN+rVV10", "starting_structure": "a calculated one from the Open Quantum Materials Database"}, "ground_state": {"method": "r²SCAN+rVV10", "program": "dft", "energy_above_hull_meV_per_atom": 81, "magnetic_order": "none"}, "notes_on_the_results": {"notes": ["The zone's boundary is listed only where a wave doubles the cell. The softest mode there has 80% of its kinetic energy on Ag and 10% on S. Ag moves furthest."]}, "run_times": {"this_property": ["r²SCAN+rVV10 single point (8 atoms, 432 k-points): 34 s on 4 vCPUs (AMD EPYC).", "r²SCAN+rVV10 single point, 46 runs: from 25 s (8 atoms, 432 k-points) to 63 s (16 atoms, 216 k-points) on 16 vCPUs, summing to 35 min.", "r²SCAN DFPT permittivity and Born charges with their ground state (8 atoms, 112 k-points, further k-points of its own for the field's response): 21 s on 16 vCPUs (AMD EPYC).", "phonopy, phonon spectrum and thermal properties from given force constants (8 atoms): 2 s on 4 vCPUs (AMD EPYC).", "phonopy, phonon density of states from given force constants (8 atoms): 2 s on 4 vCPUs (AMD EPYC).", "phonopy, phonon dispersion from given force constants (8 atoms): 2 s on 4 vCPUs (AMD EPYC).", "Together these used 9.3 vCPU-hours."]}}